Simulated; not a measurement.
{"formula": "NdYbS3", "space_group": "Cmcm", "property": "surface energy and work function", "of": {"face": "(1 0 0)", "termination": "NdYbS3, with NdYbS3 at 1.95 Å beneath it as cut"}, "method": {"name": "r²SCAN on a slab", "program": "our DFT code", "known_error": "In our r²SCAN tests on four faces of Fe and Ni, work functions were 0.25 to 1.0 eV too low, and Fe's mean surface energy matched measurement; other magnets' are untested."}, "notes": ["The slab was started in the crystal's magnetic order, and no other was tried at the face.", "Its f electrons can settle in other orbitals than the crystal's, which isn't checked directly. In our tests that moved a metal's surface energy by about 0.1 J/m², and made an oxide's far too high.", "The surface stress is rough: in our test on one face of a metal, it went from 0.8 to 1.9 N/m with the mesh and the thickness.", "The moments are sizes, for each element's outermost atoms, however deep those lie. Each is within a sphere whose radius is about 0.4 of its atom's shortest bond, so a change in that bond at the face changes the value by that alone.", "The cut breaks 10.0 Nd–S (2.80 to 2.96 Å) and 6.7 Yb–S (2.72 Å) bonds per nm², for the two new faces together.", "The slab is bare and stoichiometric. A learned potential (PET-OMat) chose its cut and starting positions, from which r²SCAN relaxed it, with its middle held. A reconstruction may have been missed, and no other thickness was tried.", "The values leave out spin–orbit coupling.", "The remaining notes are on the crystal's structure and ground state.", "Nd is calculated as trivalent, with its 4f electrons held in the core, so their moment and levels are left out. Its PAW file is pslibrary's, regenerated with an added f projector that was set by agreement with VASP.", "r²SCAN binds trivalent Yb too weakly, by about 0.6 eV for each Yb atom beyond its usual error, and divalent YbCl₂ by 0.4, in our tests against measurement. It also puts Yb's filled 4f levels too high, which narrows the gap of a compound of divalent Yb or closes it.", "The ground state's values with spin–orbit coupling are our DFT code's without it, plus the changes that VASP finds in r²SCAN, since our DFT code can't add it with our PAW files that hold 4f electrons in the core.", "r²SCAN can give a metal moments that are too large, or that the real one lacks, and can choose the wrong order."], "caution": "The crystal's structure or ground state is in some doubt; see the notes after the results.", "values": {"surface_energy_J_per_m2": 1.11, "work_function_eV": 5.03, "tensile_surface_stress_averaged_over_directions_N_per_m": 0.8, "outer_atoms_move_out_from_slab_middle_A": {"S": {"least": -0.05, "greatest": 0.39}, "Nd": -0.23, "Yb": -0.23}, "moment_within_spheres_of_topmost_atoms_μB": {"Yb": 0.59}, "their_moment_within_spheres_in_the_crystal_μB": {"Yb": 0.72}}, "structure": {"cell": {"a": 3.894, "b": 12.595, "c": 9.509}, "sites": [["Nd", "4c", 0, 0.2526, 0.25], ["Yb", "4a", 0, 0, 0], ["S", "4c", 0, 0.9128, 0.25], ["S", "8f", 0, 0.3569, 0.5654]], "relaxed_in": "r²SCAN", "starting_structure": "a calculated one from the Materials Project", "slab": {"atoms": 120, "thickness_A": 11.7, "surface_cell": {"a": 15.78, "b": 15.78, "gamma": 105.9}}}, "ground_state": {"method": "r²SCAN", "program": "our DFT code", "energy_above_hull_meV_per_atom": 19, "magnetic_order_without_the_4f_moments_of_Nd": "antiferromagnetic"}, "notes_on_the_results": {"notes": ["The remaining notes are on the crystal's structure and ground state.", "With an open 4f shell on Yb, the crystal may really have a gap: in our tests r²SCAN left none in NaYbS₂, to which HSE06 gave 2.2 eV.", "Spin–orbit coupling takes the ground state's density of states at the Fermi level from 0.16 to 0.24 per eV per atom."]}, "run_times": {"this_property": ["The learned potential PET-OMat, first guess at the structure, which DFT may not use (20 atoms): 10 s on 4 vCPUs (AMD EPYC).", "The learned potential PET-OMat, screening and relaxations of candidate slabs, 5 runs: from 8 s (at most 96 atoms) to 5.6 min (at most 96 atoms, 11 faces) on 16 vCPUs, summing to 9.2 min.", "Our DFT code, r²SCAN relaxation in a fixed cell, 2 runs (spin-polarised, cell with vacuum, 6 steps): 8.4 min (40 atoms, 30 k-points) and 18 min (60 atoms, 15 k-points) on 16 vCPUs (Intel Xeon).", "Our DFT code, r²SCAN relaxation in a fixed cell (120 atoms, 9 k-points, spin-polarised, cell with vacuum, 6 steps): 18 min on 32 vCPUs (Intel Xeon).", "Our DFT code, r²SCAN single point, 5 runs (spin-polarised): from 5.1 min (20 atoms, 441 k-points) to 12 min (20 atoms, 504 k-points) on 16 vCPUs (Intel Xeon), summing to 49 min.", "Our DFT code, r²SCAN single point (120 atoms, 16 k-points, spin-polarised, cell with vacuum): 8.4 min on 32 vCPUs (Intel Xeon).", "Together these used 36 vCPU-hours.", "These runs were for 3 cuts of its faces together."]}}